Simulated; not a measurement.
{"formula": "Cs3Sm(PO4)2", "space_group": "P-3m1", "property": "effective masses", "method": {"name": "r²SCAN without spin–orbit coupling or phonons, as the bare bands' conductivity masses, averaged over each edge's carriers at 300 K", "program": "Our DFT code and BoltzTraP2 26.3.1"}, "notes": ["A carrier's mass is the harmonic mean over directions.", "The distance to the next band is the least at one k-point, among the states within 0.1 eV of the edge.", "Real 4f levels, which are left out, can lie within the gap, and then take the place of a band edge.", "The remaining notes are on the crystal's structure and ground state.", "Sm is calculated as trivalent, with its 4f electrons held in the core, so their moment and levels are left out. Its PAW file is pslibrary's, regenerated with an added f projector that was set by agreement with VASP.", "Sm's empty 4f level may really lie below the conduction band, and narrow the gap.", "The gap in r²SCAN is usually too narrow, unless a real 4f level lies inside it."], "caution": "Some of these results are doubtful; see the notes after them.", "structure": {"cell": {"a": 5.847, "c": 8.605}, "sites": [["Cs", "1a", 0, 0, 0], ["Cs", "2d", "1/3", "2/3", 0.2308], ["Sm", "1b", 0, 0, 0.5], ["P", "2d", "1/3", "2/3", 0.7136], ["O", "2d", "1/3", "2/3", 0.8907], ["O", "6i", 0.189, 0.811, 0.6525]], "relaxed_in": "r²SCAN", "starting_structure": "a calculated one from the Alexandria database"}, "values": {"electron_mass_mₑ": 0.68, "electron_masses_by_direction_mₑ": {"in the ab plane": 0.68, "along c": 0.66}, "electron_density_of_states_mass_mₑ": 0.65, "effective_density_of_conduction_states_at_300_K_per_cm3": 1.3e+19, "conduction_bottom_at": "Γ", "distance_to_the_next_conduction_band_eV": 0.43, "hole_mass_mₑ": 7.1, "hole_masses_by_direction_mₑ": {"in the ab plane": 9.1, "along c": 4.9}, "hole_density_of_states_mass_mₑ": 14, "effective_density_of_valence_states_at_300_K_per_cm3": 1.3e+21, "valence_top_at": "A", "distance_to_the_next_valence_band_eV": 0.0}, "ground_state": {"method": "r²SCAN", "program": "our DFT code", "energy_above_hull_meV_per_atom": 0, "magnetic_order_without_4f_moments": "none"}, "notes_on_the_results": {"notes": ["Two bands meet at the valence top, to within 5 meV."], "on_the_method": {"known_error": "We have no test on bands as narrow as its holes', whose masses depend strongly on the functional, and whose real carriers often hop as small polarons."}}, "run_times": {"this_property": ["Our DFT code, r²SCAN single point with band energies, 2 runs (14 atoms, 36 k-points): 10 s (bands at 31 k-points) and 23 s (bands at 35 k-points) on 4 vCPUs (Intel Xeon).", "Our DFT code, r²SCAN single point with band energies, 3 runs (14 atoms, 36 k-points): from 11 s (bands at 185 k-points) to 15 s (bands at 320 k-points) on 16 vCPUs (Intel Xeon), summing to 40 s.", "BoltzTraP2, band interpolation and Boltzmann transport (14 atoms, 7 bands, 211 irreducible k-points): 6 s on 4 vCPUs (AMD EPYC).", "Together these used 13 vCPU-minutes."]}}